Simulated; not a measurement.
{"formula": "C24H28F10N2O6", "space_group": "P-1", "property": "effective masses", "method": {"name": "r²SCAN+rVV10 without spin–orbit coupling or phonons, as the bare bands' conductivity masses, averaged over each edge's carriers at 300 K", "program": "The DFT code and BoltzTraP2 26.3.1"}, "notes": ["A carrier's mass is the harmonic mean over directions.", "The distance to the next band is the least at one k-point, among the states within 0.1 eV of the edge.", "A density-of-states mass gives the effective density of states at 300 K, and can lie under the conductivity mass where a band isn't parabolic.", "Values are capped at 50 mₑ. A heavier mass is only rough, and the interpolation's noise can make it far too light.", "Coordinates of k are in the reciprocal axes of the conventional cell.", "The remaining notes are on the crystal's structure and ground state.", "In a crystal of molecules, the gap in r²SCAN+rVV10 was typically 35 to 45% narrower than by G₀W₀ in our tests."], "caution": "Some of these results are doubtful; see the notes after them.", "values": {"electron_mass_mₑ": 2.0, "electron_masses_by_direction_mₑ": {"at 6° from b": 1.4, "at 29° from [110]": 1.5, "at 6° from the normal to the ab plane": 10}, "electron_density_of_states_mass_mₑ": 2.4, "effective_density_of_conduction_states_at_300_K_per_cm3": 9.2e+19, "conduction_bottom_at": "zone-boundary point k = (0, 0, 0.5)", "distance_to_the_next_conduction_band_eV": 0.45, "hole_mass_mₑ": 20, "hole_masses_by_direction_mₑ": {"along c": 6.8, "at 13° from b": "over 50", "normal to the bc plane": "over 50"}, "hole_density_of_states_mass_mₑ": 14, "effective_density_of_valence_states_at_300_K_per_cm3": 1.2e+21, "valence_top_at": "zone-boundary point k = (0.5, −0.5, 0)", "distance_to_the_next_valence_band_eV": 0.23}, "structure": {"cell": {"a": 9.126, "b": 9.45, "c": 9.221, "alpha": 102.86, "beta": 105.74, "gamma": 115.25}, "sites": [["C", "2i", 0.0041, 0.2166, 0.4764], ["C", "2i", 0.0008, 0.427, 0.6829], ["C", "2i", 0.0774, 0.738, 0.4313], ["C", "2i", 0.1087, 0.936, 0.1373], ["C", "2i", 0.1676, 0.3374, 0.4905], ["C", "2i", 0.1628, 0.5463, 0.6898], ["C", "2i", 0.1966, 0.2582, 0.9624], ["C", "2i", 0.2446, 0.504, 0.596], ["C", "2i", 0.2756, 0.9579, 0.121], ["C", "2i", 0.3537, 0.4181, 0.0998], ["C", "2i", 0.4719, 0.8554, 0.1682], ["C", "2i", 0.4848, 0.7144, 0.2084], ["H", "2i", 0.0114, 0.4162, 0.1352], ["H", "2i", 0.0923, 0.0421, 0.126], ["H", "2i", 0.1184, 0.937, 0.2585], ["H", "2i", 0.1623, 0.6253, 0.2007], ["H", "2i", 0.1811, 0.2733, 0.8453], ["H", "2i", 0.2198, 0.1525, 0.9566], ["H", "2i", 0.2627, 0.9457, -0.0039], ["H", "2i", 0.3491, 0.4172, 0.2173], ["H", "2i", 0.388, 0.0851, 0.2065], ["H", "2i", 0.3828, 0.2668, 0.7721], ["H", "2i", 0.4201, 0.0213, 0.7358], ["H", "2i", 0.467, 0.7139, 0.3217], ["H", "2i", 0.482, 0.8508, 0.0514], ["H", "2i", 0.4772, 0.4248, 0.1001], ["O", "2i", 0.0391, 0.2208, 0.9861], ["O", "2i", 0.3044, 0.8315, 0.1568], ["O", "2i", 0.3494, 0.5595, 0.0758], ["N", "2i", 0.0835, 0.5313, 0.2288], ["F", "2i", 0.0769, 0.9442, 0.6291], ["F", "2i", 0.2399, 0.8568, 0.4543], ["F", "2i", 0.2485, 0.295, 0.4032], ["F", "2i", 0.2409, 0.7097, 0.7892], ["F", "2i", 0.3979, 0.6243, 0.6061]], "relaxed_in": "r²SCAN+rVV10", "starting_structure": "a measured one from the Crystallography Open Database"}, "ground_state": {"method": "r²SCAN+rVV10", "program": "dft", "energy_above_hull_meV_per_atom": 365, "magnetic_order": "none"}, "notes_on_the_results": {"notes": ["Holes, whose edge lies at the zone-boundary point k = (0.5, −0.5, 0): 6.79 mₑ along c, 320 at 13° from b and 6500 normal to the bc plane, with a harmonic mean of 19.9. Their density-of-states mass, with all bands and valleys, is 13.5 mₑ. At the edge's own wavevector, the next band lies 0.36 eV lower. Among the states within 0.1 eV of the edge, that vertical distance falls to about 0.23 eV.", "The remaining notes are on the crystal's structure and ground state.", "Its volume ends 10% smaller and its cell's c ends 7% shorter than in the measured structure from which it began. The calculation leaves out thermal and zero-point expansion."], "on_the_method": {"known_error": "We have no test on crystals of molecules or on bands as narrow as its holes', whose masses depend strongly on the functional, and whose real carriers often hop as small polarons."}}, "run_times": {"this_property": ["r²SCAN+rVV10 single point with band energies, 4 runs (70 atoms, 3×3×3 k-mesh): from 37 s (bands at 61 k-points) to 1.8 min (bands at 320 k-points) on 16 vCPUs (Intel Xeon), summing to 5.2 min.", "BoltzTraP2, band interpolation and Boltzmann transport (70 atoms, 4 bands, 315 irreducible k-points): 2 s on 4 vCPUs (AMD EPYC).", "Together these used 83 vCPU-minutes."]}}